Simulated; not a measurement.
{"formula": "Li2In2SiSe6", "space_group": "Cc", "property": "point defect", "of": {"defect": "Al on Si's site"}, "method": {"name": "HSE06 supercell at one k-point, with the atoms held where r²SCAN+rVV10 left them after a search in PBEsol, and corrected for its size", "program": "VASP 6.6.1, with our DFT code for the band gap and the permittivities, and pydefect 0.10.1 for the correction", "known_error": "Only two deep acceptors' levels were checked, which were 0.06 and 0.13 eV deeper than measured; it binds localised holes less deeply than our study in r²SCAN, by up to 2 eV in the widest gaps."}, "notes": ["Charges from +1 to −1 were calculated, in a supercell of 66 atoms whose images lie 12.6 Å apart. There, at one mean-value k-point, away from Γ, VASP relaxed nine defect structures with PBEsol, and then, with r²SCAN+rVV10, the best at each charge that the defect held. A relaxation stops, often at its first step in the second functional, once it is predicted to gain under 4 meV more in the first or 8 meV in the second, and that gain is counted. One that runs out of steps may have up to 50 meV left. The size correction (after Kumagai and Oba) uses a static permittivity of 8.8 to 10.7 by axis.", "This Al has no valence electron left to give once the defect's charge is −1, so at +1 the further holes are on the host's atoms. Only the nearest neighbours are listed, so longer bonds may be left out.", "The remaining notes are on the crystal's structure and ground state.", "The gap in r²SCAN+rVV10 is typically 20 to 30% too narrow, by our tests."], "caution": "Some of these results are doubtful; see the notes after them.", "values": {"host_band_gap_eV": 2.46, "stable_charges": [1, -1], "transition_levels": [{"charges": "+1/-1", "above_valence_band_eV": 0.68, "below_conduction_band_eV": 1.77}]}, "structure": {"cell": {"a": 12.67, "b": 7.368, "c": 12.614, "beta": 109.92}, "sites": [["Li", "4a", 0, 0.1016, 0], ["Li", "4a", 0.2102, 0.3007, 0.6654], ["In", "4a", 0.0222, 0.4035, 0.3127], ["In", "4a", 0.3441, 0.0674, 0.0095], ["Si", "4a", 0.2749, 0.2328, 0.2516], ["Se", "4a", 0.0178, 0.2544, 0.4978], ["Se", "4a", 0.1979, 0.2638, 0.0627], ["Se", "4a", 0.2044, 0.0191, 0.8029], ["Se", "4a", 0.2305, 0.4795, 0.335], ["Se", "4a", 0.3959, 0.2364, 0.6222], ["Se", "4a", 0.4635, 0.2485, 0.3021]], "relaxed_in": "r²SCAN+rVV10", "starting_structure": "a measured one from the Crystallography Open Database"}, "ground_state": {"method": "r²SCAN+rVV10", "program": "our DFT code", "energy_above_hull_meV_per_atom": 0, "magnetic_order": "none"}, "notes_on_the_results": {"notes": ["VASP then ran HSE06 on three of the defect's structures and on the perfect cell, with the atoms held. Those are the states that were stable in r²SCAN or might become so, and the hybrid hasn't tested any other charge. The valence-band top is the perfect cell's highest level, moved by r²SCAN's step from its k-point to the true top, and the gap of 2.5 eV is HSE06's by our DFT code.", "As the Fermi level rises through the gap, the defect's charge goes from +1 to −1. (+1/−1) lies 0.68 eV above the valence-band top and 1.77 eV below the conduction-band bottom. It takes more than one electron at once (negative U), and there the charge 0 lies 0.26 eV higher.", "Counting from the valence-band top, the study from r²SCAN+rVV10's energies, in the same gap, has (+1/0) unsettled at 0.45 eV; (0/−1) at 0.65 eV. That study's energy at a charge of 0 isn't plain r²SCAN's, whose self-interaction tends to spread a carrier. The trapped hole's energy is taken from its orbital, as calculated in the same structure without that carrier.", "At a charge of −1, it has 4 Se at 2.35 Å, where Si had 4 Se at 2.26 Å. At a charge of +1, it has 4 Se at 2.28 to 2.44 Å, where Si had 4 Se at 2.26 Å, and one In atom has moved 0.8 Å away from the defect's site, and two Se have formed a bond of 2.43 Å.", "With self-interaction taken out, the study in r²SCAN traps a hole 0.65 eV from the valence-band top, at a charge of 0. Methods can differ by half an eV or more on such a carrier, even on one structure.", "HSE06 often makes so wide a gap too narrow, by a few tenths of an eV or, in the widest, by over 2 eV, so levels may lie further from one edge or both than is given, and one just inside the true gap may be missed."]}, "run_times": {"this_property": ["Our DFT code, r²SCAN single point (22 atoms, 24 k-points): 23 s on 4 vCPUs (AMD EPYC).", "Our DFT code, r²SCAN single point (22 atoms, 75 k-points): 15 s on 16 vCPUs (AMD EPYC).", "Our DFT code, r²SCAN single point with band energies (22 atoms, 24 k-points, bands at 54 k-points): 36 s on 16 vCPUs (Intel Xeon).", "Our DFT code, r²SCAN single point with band energies (22 atoms, 24 k-points, bands at 5 k-points): 22 s on 4 vCPUs (AMD EPYC).", "Our DFT code, HSE06 single point (22 atoms, 24 k-points): 2.8 min on 32 vCPUs (Intel Xeon).", "Our DFT code, r²SCAN single point with band energies (22 atoms, 32 k-points, bands at 4 k-points): 57 s on 4 vCPUs (Intel Xeon).", "Our DFT code, r²SCAN DFPT Γ-point phonons, permittivity and Born charges with their ground state (22 atoms, 30 k-points, further k-points of its own for the field's response): 7.0 min on 16 vCPUs (Intel Xeon).", "pydefect, finite-size charge corrections, 17 runs: 2 to 3 s each on 4 vCPUs (Intel Xeon), summing to 39 s.", "Its runs, timed or not, include those on the perfect crystal, and the semilocal search for the defect's structures."]}}